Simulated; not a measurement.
{"formula": "Rb2Tl2PbCl6", "space_group": "C2/m", "property": "refractive index and optical absorption", "method": {"name": "r²SCAN with spin–orbit coupling, by independent particles, with the shift that would give HSE06's gap without the coupling, and without excitons, local fields or phonons", "program": "dft", "known_error": "In our tests it missed 15 measured gaps of compounds of Tl, Pb or Bi by 0.4 eV on average, mostly too low, and eight refractive indices were 4% too high."}, "notes": ["Each transition is smeared by 0.1 eV, which limits how well an onset is placed.", "In our tests on five halides of Tl or Pb, HSE06's gap with the coupling was 0.4 to 1.0 eV narrower than the measured one.", "The remaining notes are on the crystal's structure and ground state.", "Without spin–orbit coupling, the gap in r²SCAN+rVV10 of a halide of Tl or Pb is typically about 10% too narrow.", "With spin–orbit coupling a gap in r²SCAN+rVV10 is usually too narrow, so it needn't be nearer the real one than the gap without."], "values": {"refractive_index_at_long_wavelengths": 1.87, "electronic_permittivity": 3.48, "refractive_index_at_589_nm": 1.94, "refractive_index_at_589_nm_by_polarisation": {"at 33° from c": 1.9, "at 53° from a": 1.95, "along b": 1.96}, "birefringence_at_long_wavelengths": 0.038, "birefringence_at_589_nm": 0.056, "abbe_number": 16, "onset_of_direct_absorption_at_1_per_μm_eV": 3.76, "onset_above_band_gap_eV": 0.13, "onset_of_direct_absorption_at_10_per_μm_eV": 3.88, "direct_absorption_at_589_nm_per_μm": 0, "efficiency_of_an_ideal_solar_cell_0.5_μm_thick_by_direct_absorption_percent": 0.3}, "structure": {"cell": {"a": 8.197, "b": 13.264, "c": 7.435, "beta": 110}, "sites": [["Rb", "4g", 0, 0.3446, 0], ["Tl", "4h", 0, 0.1809, 0.5], ["Pb", "2a", 0, 0, 0], ["Cl", "4i", 0.2035, 0, 0.7485], ["Cl", "8j", 0.2243, 0.1563, 0.2286]], "relaxed_in": "r²SCAN+rVV10", "starting_structure": "a calculated one from the Alexandria database"}, "ground_state": {"method": "r²SCAN+rVV10", "program": "dft", "energy_above_hull_meV_per_atom": 58, "magnetic_order": "none"}, "notes_on_the_results": {"notes": ["Every transition is moved up by 0.49 eV, which without the coupling would make the least direct gap 4.30 eV, as in HSE06. The coupling narrows r²SCAN's least direct gap by 0.54 eV, to 3.27 eV, which the shift makes 3.76 eV. It narrows r²SCAN's band gap by 0.54 eV, and the same change turns the 4.17 eV in HSE06 into 3.64 eV.", "The polarisations' onsets lie close together: their spread, from where one reaches 1 per μm to where all do, is 0.02 eV.", "Up to 11 eV, the mean ε₂, smoothed by 0.1 eV, has peaks of 1.9 at 4.0 eV, 2.1 at 4.6 eV, 4.2 at 5.5 eV and 4.2 at 6.2 eV.", "Without the coupling, by the same functional and shift, absorption would reach 1 per μm at 4.30 eV, which is 0.13 eV above its band gap of 4.17 eV; the spread between polarisations would be 0.21 eV; the index at 589 nm would be 1.89; the Abbe number would be 20.8; a film's efficiency would be 0.0%."]}, "run_times": {"this_property": ["r²SCAN single point, 2 runs (11 atoms): 9 s (3×3×3 k-mesh) and 28 s (5×5×5 k-mesh) on 4 vCPUs (Intel Xeon).", "r²SCAN single point with band energies (11 atoms, 3×3×3 k-mesh, bands at 76 k-points): 13 s on 16 vCPUs (Intel Xeon).", "r²SCAN single point with band energies (11 atoms, 3×3×3 k-mesh, bands at 24 k-points): 17 s on 4 vCPUs (Intel Xeon).", "HSE06 single point with band energies (11 atoms, 20 k-points, bands at 4 k-points): 22 s on 16 vCPUs (Intel Xeon).", "r²SCAN+SOC single point with band energies (11 atoms, 3×3×3 k-mesh, with a search for the band edges over many further k-points): 12 s on 16 vCPUs (Intel Xeon).", "r²SCAN+SOC single point with independent-particle optics (11 atoms, 30 k-points, 810-point k-mesh for the optics, 232 bands): 11 min on 16 vCPUs (Intel Xeon).", "r²SCAN single point with independent-particle optics (11 atoms, 30 k-points, 810-point k-mesh for the optics, 116 bands): 49 s on 16 vCPUs (Intel Xeon).", "r²SCAN single point with independent-particle optics (11 atoms, 60 k-points, 116 bands, k·p interpolation between the k-points): 72 s on 4 vCPUs (Intel Xeon).", "Together these used 3.4 vCPU-hours."]}}